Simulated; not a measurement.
{"material": "amorphous Ge₂₂Si₁₄Se₅₂Te₁₂", "nominal_atomic_percent": {"Ge": 22.0, "Se": 52.0, "Si": 14.0, "Te": 12.0}, "how_its_cells_were_made": "A learned potential (a NEP) cooled 6 melts of about 100 atoms (starting temperature 1200 K) at 0.7 K/ps, under 0.3 GPa, and another, PET-MAD, annealed them. VASP, in r²SCAN+rVV10 without spin, then relaxed each glass's atoms and volume at 0 K. The melts were cooled under a load, which was chosen to bring six trial glasses near their measured densities. So fast a quench leaves more disorder than a real glass has, and the composition may really crystallise or unmix.", "cells": 6, "density": {"method": "The volume that VASP's r²SCAN+rVV10 gave after the learned potential's quench.", "known_error": "It was about 4% under the measured density in 32 chalcogenide glasses and films.", "g_per_cm3": 4.1}, "thermal_conductivity": {"method": "Calculated by the harmonic theory of Allen and Feldman, in r²SCAN+rVV10 without spin, by our plane-wave PAW DFT code. That relaxed each cell's atoms again at its volume, to 0.003 eV/Å, and found its force constants by perturbation theory, at 300 eV and Γ. They were interpolated to 4×4×4 wavevectors, with the long-ranged forces of the Born charges. A mode's diffusivity sums its couplings to the others by the heat flux, and we gave that sum's delta function a Gaussian's standard deviation of 0.42 to 0.43 meV, which is four spacings of the lower half of the modes. The modes have Bose–Einstein statistics, and the structure is frozen at every temperature. Anharmonicity, the long free paths of sound waves, any electrons' heat and a film's interfaces are left out.", "known_error": "It usually reads low, and it failed its check on changes. For about 35 chalcogenide glasses and films at room temperature, it gave a median of about 0.75 of the measured value, and 0.6 to 1.15 for eight in ten. Most bulk selenides read about 0.7, as did Ge₂Sb₂Te₅, the best-measured film, while one laboratory's films and two Te-rich glasses mostly read high. It followed the changes among bulk Ge–Ga–Se glasses, but among like tellurides it did worse than assuming none. Other temperatures are unchecked, and many such glasses soften or crystallise below 600 K.", "numerical_tests": "In tests on about ten chalcogenide cells, another k-point moved the value at 300 K by up to 4%, and the recommended 500 eV by about 1% at most. Leaving out the Born charges' forces lowered it by 2 to 6%. VASP's force constants, with our own sum, gave 7% more in one cell. Twice the atoms moved GeSe₂'s by −1 ± 3%.", "cautions": ["Some of these results are doubtful; see the notes after them."], "at_300_k_w_per_m_k": 0.142, "its_standard_error_over_the_cells": 0.004, "by_cell_at_300_k_w_per_m_k": {"1": 0.127, "2": 0.145, "3": 0.145, "4": 0.154, "5": 0.137, "6": 0.143}, "thermal_diffusivity_at_300_k_mm2_per_s": 0.114, "by_temperature_w_per_m_k": {"100 K": 0.127, "150 K": 0.135, "200 K": 0.139, "250 K": 0.141, "300 K": 0.142, "400 K": 0.143, "500 K": 0.144, "600 K": 0.144}, "notes_on_the_results": {"cautions": ["In cell 5, some interpolated modes away from Γ are imaginary, and are left out."]}}, "minimum_thermal_conductivity": {"method": "Cahill and Pohl's formula, for comparison, with the speeds of sound from Voigt's averages of VASP's r²SCAN+rVV10 elastic constants. For those a learned potential proposed how the ions follow a strain.", "known_error": "It reads high. For about 35 chalcogenides, the value at 300 K was a median 1.3 times the measured one, and 1.1 to 2.1 for eight in ten. Such cells' Young's moduli average about 14% under the measured ones, so the speeds are probably a little low.", "longitudinal_and_transverse_speeds_km_per_s": [2.3, 1.24], "at_300_k_w_per_m_k": 0.27, "at_high_temperature_w_per_m_k": 0.27}, "thermodynamics": {"method": "Our harmonic sums over the same r²SCAN+rVV10 modes of our DFT code, at constant volume.", "known_error": "They weren't checked against measurements. They leave out anharmonicity, expansion, the glass transition and the configurational entropy.", "heat_capacity_j_per_g_k": {"100 K": 0.212, "150 K": 0.255, "200 K": 0.279, "250 K": 0.294, "300 K": 0.303, "400 K": 0.313, "500 K": 0.317, "600 K": 0.32}, "vibrational_entropy_at_300_k_j_per_k_and_mole_of_atoms": 38.9, "zero_point_energy_mev_per_atom": 31.4}, "vibrations": {"method": "Our sums over the same harmonic r²SCAN+rVV10 modes and Allen–Feldman diffusivities of our DFT code, with the cells pooled. A participation ratio is 1 where all atoms share a mode's energy equally.", "known_error": "They weren't checked against measurements. In four cells of various glasses, VASP's wavenumbers agreed within about 5 cm⁻¹ (root mean square). So small a cell describes the lowest band poorly, and overstates a localised mode's participation ratio.", "columns": ["per cent of the modes", "their mean diffusivity in mm²/s", "per cent of the conductivity at 300 K", "their mean participation ratio at Γ", "per cent of the infrared intensity at Γ, by the Born charges of every cell"], "by_wavenumber_per_cm": {"0 to 50": [14.5, 0.312, 42.8, 0.39, 0.9], "50 to 100": [25.0, 0.157, 36.8, 0.41, 4.0], "100 to 150": [15.5, 0.084, 12.0, 0.31, 4.9], "150 to 200": [10.7, 0.032, 3.0, 0.16, 8.5], "200 to 250": [11.4, 0.017, 1.7, 0.1, 11.7], "250 to 300": [7.9, 0.021, 1.3, 0.08, 14.6], "300 to 350": [2.1, 0.007, 0.1, 0.04, 3.3], "350 to 400": [4.0, 0.029, 0.8, 0.05, 24.8], "400 to 450": [5.3, 0.03, 1.1, 0.05, 20.6], "450 to 500": [3.6, 0.016, 0.4, 0.05, 6.7], "500 to 550": [0.1, 0.0, 0.0, 0.04, 0.0]}}, "dielectric_response": {"method": "Perturbation theory in r²SCAN+rVV10 by our DFT code, on one shifted k-point, with the ions' part from the harmonic modes at Γ. One soft mode can dominate that part in a cell, so these are medians over every cell.", "known_error": "These weren't checked against measurements, and defect levels in a quenched cell's gap can inflate them. In 99 chalcogenide cells the electronic constant was a median 6% above that of a method in VASP, and the static one 9%. In cells 2, 3 and 5, the program warned that the k-points may be too few for this response.", "electronic_dielectric_constant": 6.98, "static_dielectric_constant": 10.8, "mean_born_charges_e": {"Ge": 2.12, "Se": -1.37, "Si": 2.4, "Te": -0.8}}, "run_times": ["r²SCAN+rVV10 relaxation, perturbation theory with a field and Allen–Feldman sums in our DFT code, 6 runs (100 atoms): 936 to 1,084 s each on 16 vCPUs (AMD EPYC)."]}